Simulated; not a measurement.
{"formula": "Y5Sb2P", "space_group": "Pnma", "property": "relaxed structure and formation energy", "method": {"name": "r²SCAN+rVV10", "program": "dft"}, "notes": ["A learned potential took the relaxation's first steps, and DFT finished it. No distortion of lower symmetry was looked for, except any that an order of spins or orbitals brings, so the crystal may be unstable against one.", "The values with spin–orbit coupling rest on a further run, with no atom moved. All the others leave it out.", "The hull is built from a list of measured and predicted phases of these elements, in the same method. Most of those were relaxed by a learned potential and then loosely by DFT, which in a few left the potential's cell as it was.", "In our tests the cohesive energies of 22 transition metals missed by 0.4 eV per atom on average, and a compound carries its elements' errors in proportion.", "The states at the Fermi level are averaged over about 0.1 eV.", "A label such as Y1 counts that element's sites, in the structure's order.", "Our list of phases has no other structure of this formula, so none was compared."], "structure": {"cell": {"a": 11.984, "b": 8.814, "c": 7.924}, "sites": [["Y", "4c", -0.0003, 0.25, 0.0375], ["Y", "4c", 0.2067, 0.25, 0.3524], ["Y", "4c", 0.2979, 0.25, 0.8719], ["Y", "8d", 0.0657, 0.0452, 0.6862], ["Sb", "8d", 0.1725, 0.5089, 0.0765], ["P", "4c", 0.4878, 0.25, 0.0678]], "relaxed_in": "r²SCAN+rVV10", "before_relaxation": {"source": "a guess, made by putting other elements into another crystal's structure, and relaxing or resizing it with learned potentials", "space_group": "Pnma", "cell": {"a": 11.91, "b": 8.958, "c": 7.908}, "sites": [["Y", "4c", 0.0012, 0.25, 0.0361], ["Y", "4c", 0.2112, 0.25, 0.3438], ["Y", "4c", 0.2986, 0.25, 0.8643], ["Y", "8d", 0.0638, 0.05, 0.6821], ["Sb", "8d", 0.1733, 0.5085, 0.0695], ["P", "4c", 0.4835, 0.25, 0.0858]]}}, "values": {"formation_energy_eV_per_atom": -1.233, "energy_above_hull_meV_per_atom": 0, "cohesive_energy_eV_per_atom": 5.09, "band_gap_eV": 0.0, "states_at_fermi_level_per_eV_per_atom": 0.52, "unenhanced_sommerfeld_coefficient_mJ_per_K2_per_mol_of_atoms": 1.24, "density_g_per_cm3": 5.71, "volume_Å3_per_atom": 26.16, "magnetic_order": "none", "formation_energy_with_spin_orbit_eV_per_atom": -1.233, "band_gap_with_spin_orbit_eV": 0.0, "states_at_fermi_level_with_spin_orbit_per_eV_per_atom": 0.52, "dimensions_of_bonding": 3, "is_polar": false, "nearest_neighbours_Å": {"Y–P": 2.7, "Y–Sb": 3.1}, "neighbours": {"Y1": "4 Sb at 3.10 Å, 1 P at 3.13 Å and 7 Y at 3.41 to 3.81 Å", "Y2": "1 P at 2.70 Å, 4 Sb (2 at 3.12 and 2 at 3.19 Å) and 4 Y (1 at 3.52 and 3 at 3.62 Å)", "Y3": "1 P at 2.75 Å, 4 Sb at 3.18 Å and 5 Y (2 at 3.63, 2 at 3.71 and 1 at 3.81 Å)", "Y4": "2 P at 2.84 and 2.86 Å (106° apart), 3 Sb (1 at 3.27, 1 at 3.38 and 1 at 3.43 Å) and 7 Y at 3.41 to 3.71 Å", "Sb": "9 Y at 3.10 to 3.43 Å", "P": "7 Y at 2.70 to 3.13 Å"}, "lowest_mixture_of_other_formulas": [{"formula": "Y5Sb3", "space_group": "P6_3/mcm", "share_of_atoms": 0.583, "formation_energy_eV_per_atom": -1.117, "structure_is_from": "the Materials Project"}, {"formula": "Y6SbP4", "space_group": "Cmcm", "share_of_atoms": 0.344, "formation_energy_eV_per_atom": -1.665, "structure_is_from": "Alexandria"}, {"formula": "Y", "share_of_atoms": 0.073}], "energy_above_that_mixture_meV_per_atom": -9}, "notes_on_the_results": {"notes": ["The formation energy is relative to hcp Y (ferromagnetic in r²SCAN+rVV10, unlike the real metal; the moments lower that metal by about 40 meV per Y atom), rhombohedral Sb and black P (measured enthalpies usually start from red P or else from white P, which lies higher).", "The relaxed crystal is itself among the listed phases, one built by analogy with a form of Ce₅GeSb₂.", "No lower state came from starting with parallel or opposed spins."], "on_the_method": {"known_error": "On compounds with a large volume per atom in our tests, it missed measured formation enthalpies by 0.06 eV per atom and volumes by 1.7% on average. Its competing phases and elements may have used any of our builds. Put on one zero, their energies agreed within 0.13 meV per atom in nine of ten, but about one magnetic run in fifty ended in another state."}}, "run_times": {"relaxation_and_ground_state": ["The learned potential PET-MAD, first guess at the structure, which DFT may not use (32 atoms): 13 s on 4 vCPUs (Intel Xeon).", "r²SCAN+rVV10 single point, 11 runs: from 12 s (32 atoms, 54 k-points, light settings) to 67 s (32 atoms, 54 k-points, spin-polarised, light settings) on 16 vCPUs, summing to 5.8 min.", "r²SCAN+rVV10 relaxation (32 atoms, 72 k-points, 7 steps): 28 s on 16 vCPUs (AMD EPYC).", "r²SCAN+rVV10 single point with band energies (32 atoms, 72 k-points, bands at 72 k-points): 39 s on 16 vCPUs (AMD EPYC).", "r²SCAN+rVV10 single point with density of states (32 atoms, 24 k-points, 192-point k-mesh for the density of states): 33 s on 16 vCPUs (Intel Xeon).", "r²SCAN+rVV10+SOC single point with density of states (32 atoms, 24 k-points, 192-point k-mesh for the density of states): 55 s on 16 vCPUs (AMD EPYC).", "Together these used 2.3 vCPU-hours."]}}